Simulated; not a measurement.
{"formula": "Mg3Hg", "space_group": "P6_3/mmc", "property": "relaxed structure and formation energy", "method": {"name": "r²SCAN", "program": "our DFT code", "known_error": "On alloys and other crystals with few anions or none in our tests, it missed measured formation enthalpies by 0.05 eV per atom and volumes by 1.5% on average. Its competing phases and elements may have used one too. Put on one zero, their energies agreed within 0.13 meV per atom in nine of ten, but about one magnetic run in fifty ended in another state."}, "notes": ["A learned potential took the relaxation's first steps, and DFT finished it. No distortion of lower symmetry was looked for, except any that an order of spins or orbitals brings, so the crystal may be unstable against one.", "The values with spin–orbit coupling rest on a further run, with no atom moved. All the others leave it out. In our tests on six compounds, our DFT code and VASP differed by 0.01 eV per atom on average in the coupling's effect on the formation energy.", "The hull is built from a list of measured and predicted phases of these elements, in the same method. Most of those were relaxed by a learned potential and then loosely by DFT, which in a few left the potential's cell as it was.", "The states at the Fermi level are averaged over about 0.1 eV.", "A label such as Mg1 counts that element's sites, in the structure's order.", "The formation energy is relative to hcp Mg and solid Hg.", "The relaxed crystal is itself among the listed phases, one from the Materials Project."], "values": {"formation_energy_eV_per_atom": -0.148, "energy_above_hull_meV_per_atom": 28, "cohesive_energy_eV_per_atom": 1.55, "band_gap_eV": 0.0, "states_at_fermi_level_per_eV_per_atom": 0.26, "unenhanced_sommerfeld_coefficient_mJ_per_K2_per_mol_of_atoms": 0.61, "density_g_per_cm3": 5.25, "volume_Å3_per_atom": 21.63, "magnetic_order": "none", "formation_energy_with_spin_orbit_eV_per_atom": -0.191, "band_gap_with_spin_orbit_eV": 0.0, "states_at_fermi_level_with_spin_orbit_per_eV_per_atom": 0.25, "dimensions_of_bonding": 3, "is_polar": false, "nearest_neighbours_Å": {"Mg–Hg": 2.78}, "neighbours": {"Mg1": "3 Hg at 2.78 Å and 6 Mg at 3.15 Å", "Mg2": "4 Hg (1 at 2.82 and 3 at 3.15 Å) and 7 Mg (1 at 2.96, 3 at 3.09 and 3 at 3.15 Å)", "Hg": "11 Mg (3 at 2.78, 2 at 2.82 and 6 at 3.15 Å)"}, "lowest_mixture_of_other_formulas": [{"formula": "Mg8Hg3", "space_group": "R-3c", "share_of_atoms": 0.917, "formation_energy_eV_per_atom": -0.192, "structure_is_by_analogy": true}, {"formula": "Mg", "share_of_atoms": 0.083}], "energy_above_that_mixture_meV_per_atom": 28}, "measured": ["Measured: band gap 0 eV (hP8 (Na3As), a metal, no gap).", "Measured on Mg3Hg (phase not stated): formation enthalpy -84.5 kJ/mol (298 K, Knudsen effusion mass spectrometry).", "Measured on Mg3Hg (phase not stated): formation enthalpy -84.5 kJ/mol, or -0.219 eV/atom (298 K, Knudsen effusion mass spectrometry).", "Measured: volume 22.16 Å³/atom (diffraction)."], "structure": {"cell": {"a": 4.82, "c": 8.598}, "sites": [["Mg", "2b", 0, 0, 0.25], ["Mg", "4f", "1/3", "2/3", 0.5781], ["Hg", "2c", "1/3", "2/3", 0.25]], "relaxed_in": "r²SCAN", "before_relaxation": {"source": "a calculated one from the Materials Project", "space_group": "P6_3/mmc", "cell": {"a": 4.829, "c": 8.578}, "sites": [["Mg", "2b", 0, 0, 0.25], ["Mg", "4f", "1/3", "2/3", 0.5787], ["Hg", "2c", "1/3", "2/3", 0.25]]}}, "notes_on_the_results": {"notes": ["Another structure of this formula, one from the Materials Project in space group P6_3/mmc too but with its atoms arranged differently, lies 14 meV per atom below the crystal. That structure has a formation energy of −0.162 eV per atom and 20.6 Å³ per atom, and is listed with 8 atoms in its primitive cell. On its own mesh of k-points, that structure's gap is zero in r²SCAN.", "No moments survive from a start with parallel spins."]}, "run_times": {"relaxation_and_ground_state": ["Our DFT code, r²SCAN single point, 4 runs (8 atoms): from 10 s (256 k-points, light settings) to 17 s (600 k-points) on 4 vCPUs (AMD EPYC), summing to 56 s.", "Our DFT code, r²SCAN relaxation (8 atoms, 320 k-points, 5 steps): 14 s on 4 vCPUs (AMD EPYC).", "Our DFT code, r²SCAN single point with band energies (8 atoms, 320 k-points, bands at 128 k-points): 19 s on 4 vCPUs (AMD EPYC).", "Our DFT code, r²SCAN single point with density of states (8 atoms, 144 k-points, 1,152-point k-mesh for the density of states): 12 s on 4 vCPUs (AMD EPYC).", "Our DFT code, r²SCAN+SOC single point with density of states (8 atoms, 144 k-points, 1,152-point k-mesh for the density of states): 15 s on 16 vCPUs (AMD EPYC).", "Together these used 11 vCPU-minutes."]}}